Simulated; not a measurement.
{"film": "amorphous In₂O₃", "defect": "none", "method": "Plane-wave PAW DFT in VASP 6.6.1, with the potentials In_d, Ga_d_GW, Zn, O and H, at 450 eV, in a periodic amorphous cell of about 72 metal atoms, made self-consistent at the one k-point (¼, ¼, ¼). Each run begins with a rough one in PBEsol, which in a charged cell gives a BRMIX warning, as it starts from neutral atoms. Every run is a single point at a structure that r²SCAN relaxed in our DFT code, in a cell that a learned potential had quenched. r²SCAN and LAK are meta-GGAs, and HSE06 is a screened hybrid. A shift is a core electron's binding energy, as XPS sees it, less its element's mean in the perfect cell. An initial-state shift has no hole, and is that of the depth of r²SCAN's 1s level, for the metals too. A shift with the hole comes from the cost in total energy of taking an electron from one atom's O 1s, In 3d, Ga 2p or Zn 2p shell and out of the cell, while the valence electrons relax, without spin, and the atoms and the other core electrons are held. That cost less the 1s level's depth is set against its mean over eight O, or two atoms of that metal, drawn at random from the perfect cell, and the difference is added to the initial-state shift. So a cell's drawn atoms of one element have the same mean shift in every method, and the methods' agreement on the metals is partly by construction. The crystals were relaxed in r²SCAN in VASP, and then run likewise. In, Ga and Zn count as bonded to O within 2.65, 2.35 and 2.5 Å, and to H within 2.45, 2.2 and 2.25, and H to O within 1.3.", "film's_making": "The film is modelled by 7 cubic, periodic and stoichiometric cells of 180 atoms, with no surface and no hydrogen of their own. A learned potential cooled each from a melt, at 30 K/ps from 1,900 to 700 K, at no pressure. Most compositions were cooled more slowly, but those like this one then tend to crystallise. 5 more of this film's cells were dropped for beginning to crystallise. r²SCAN relaxed the cells to zero pressure, though a cube keeps a shear stress of about 1 GPa, and aged them: it put a vacancy (neutral, and +2) or a proton at each O, or a hydride beside each metal atom, relaxed, undid that and relaxed again, and kept any form that was over 0.04 eV lower with no O–O or metal–metal bond. A wider search can still find lower ones. A sputtered or ALD film isn't made so, and its structure may differ.", "known_errors": "An initial-state shift can have the wrong sign beside a defect: in our first 450 or so defects, r²SCAN's hole added 0.4 to 1.0 eV at a hydroxyl, and took 0.3 to 1.0 eV from a metal with trapped electrons, 0.2 ± 0.1 from a hydride's metal and 0.1 ± 0.2 from an O beside a vacancy. Beside a charged defect that was alone, with no free carriers, the shifts would be roughly 0.2 eV higher for each positive charge and lower for each negative one, which can be 100% of them, and that isn't added. The few drawn atoms leave the zero of the shifts with a hole unsure by about 0.04 eV, or 8% of a shift of 0.5 eV. In five defects' cells, a cutoff of 600 eV or four k-points moved r²SCAN's shifts by at most 0.01 eV, or 2% of their mean size. Between gases, such shifts were within about 5% of those of PySCF with all electrons, though each metal had only two or three gases. No larger cell was tried, and no second code has repeated a film.", "lab_check": "Against hydroxyls' measured O 1s shifts in eight crystalline hydroxides and oxyhydroxides, r²SCAN's were 14% (0.16 eV) off on average, mostly too small, which passes our bar of 25%. LAK's and HSE06's were 12% off. In amorphous InGaZnO₄, ZnGa₂O₄ and ZnAl₂O₄, seven separations of O 1s from a metal's line, less the same in that metal's own oxide, were 92% (0.23 eV) off in r²SCAN, which misses that bar, though the sources themselves scatter by 0.1 to 0.3 eV. The shifts of metal–metal bonds in GaSe and InSe had the right sign and were 33% too small, but are too few for a test. No shift at a vacancy or a hydride was checked.", "series": "XPS shifts: perfect cells of amorphous In₂O₃", "cell": {"name": "cell 6", "atoms": "In72 O108", "side_Å": 13.45, "film's_density_g/cm³": 6.77}, "atoms": [{"line": "In 3d of atom 23", "neighbours": "O at 2.07, 2.10, 2.11, 2.22, 2.25 and 2.57 Å; nearest metal In at 3.05 Å", "initial-state_shift_in_r²SCAN_eV": -0.05, "shift_with_the_hole_eV": {"r²SCAN": -0.04, "LAK": -0.06, "HSE06": -0.04}}, {"line": "In 3d of atom 58", "neighbours": "O at 2.06, 2.12, 2.19, 2.20 and 2.20 Å; nearest metal In at 3.24 Å", "initial-state_shift_in_r²SCAN_eV": 0.19, "shift_with_the_hole_eV": {"r²SCAN": 0.18, "LAK": 0.2, "HSE06": 0.19}}, {"line": "O 1s of atom 91", "neighbours_(and_how_many_O_each_metal_has)": "In at 2.11 Å (6 O), In at 2.14 Å (5 O), In at 2.15 Å (6 O), In at 2.25 Å (6 O)", "initial-state_shift_in_r²SCAN_eV": 0.4, "shift_with_the_hole_eV": {"r²SCAN": 0.43, "LAK": 0.44, "HSE06": 0.44}}, {"line": "O 1s of atom 100", "neighbours_(and_how_many_O_each_metal_has)": "In at 2.05 Å (5 O), In at 2.07 Å (5 O), In at 2.09 Å (6 O)", "initial-state_shift_in_r²SCAN_eV": -0.49, "shift_with_the_hole_eV": {"r²SCAN": -0.4, "LAK": -0.41, "HSE06": -0.42}}, {"line": "O 1s of atom 106", "neighbours_(and_how_many_O_each_metal_has)": "In at 2.12 Å (6 O), In at 2.13 Å (5 O), In at 2.17 Å (6 O), In at 2.17 Å (6 O)", "initial-state_shift_in_r²SCAN_eV": -0.06, "shift_with_the_hole_eV": {"r²SCAN": 0.01, "LAK": 0.0, "HSE06": 0.02}}, {"line": "O 1s of atom 157", "neighbours_(and_how_many_O_each_metal_has)": "In at 2.16 Å (5 O), In at 2.17 Å (5 O), In at 2.21 Å (5 O), In at 2.22 Å (6 O)", "initial-state_shift_in_r²SCAN_eV": 0.74, "shift_with_the_hole_eV": {"r²SCAN": 0.66, "LAK": 0.68, "HSE06": 0.69}}, {"line": "O 1s of atom 164", "neighbours_(and_how_many_O_each_metal_has)": "In at 2.10 Å (5 O), In at 2.15 Å (5 O), In at 2.17 Å (6 O), In at 2.18 Å (6 O)", "initial-state_shift_in_r²SCAN_eV": 0.35, "shift_with_the_hole_eV": {"r²SCAN": 0.36, "LAK": 0.35, "HSE06": 0.38}}, {"line": "O 1s of atom 172", "neighbours_(and_how_many_O_each_metal_has)": "In at 2.15 Å (6 O), In at 2.20 Å (5 O), In at 2.25 Å (6 O), In at 2.28 Å (6 O)", "initial-state_shift_in_r²SCAN_eV": 0.26, "shift_with_the_hole_eV": {"r²SCAN": 0.1, "LAK": 0.12, "HSE06": 0.1}}, {"line": "O 1s of atom 174", "neighbours_(and_how_many_O_each_metal_has)": "In at 2.09 Å (6 O), In at 2.12 Å (6 O), In at 2.16 Å (6 O), In at 2.26 Å (6 O)", "initial-state_shift_in_r²SCAN_eV": -0.17, "shift_with_the_hole_eV": {"r²SCAN": -0.09, "LAK": -0.1, "HSE06": -0.1}}, {"line": "O 1s of atom 176", "neighbours_(and_how_many_O_each_metal_has)": "In at 2.05 Å (6 O), In at 2.14 Å (6 O), In at 2.24 Å (7 O), In at 2.57 Å (6 O)", "initial-state_shift_in_r²SCAN_eV": -0.41, "shift_with_the_hole_eV": {"r²SCAN": -0.46, "LAK": -0.46, "HSE06": -0.5}}], "initial-state_shifts_of_all_its_atoms_in_r²SCAN_eV": {"In": {"atoms": 72, "standard_deviation": 0.27, "least": -0.63, "most": 0.6, "mean_by_neighbours,_where_three_or_more_have_them": {"the 3 with 4 O": 0.25, "the 25 with 5 O": 0.16, "the 43 with 6 O": -0.11}}, "O": {"atoms": 108, "standard_deviation": 0.36, "least": -0.95, "most": 0.74, "mean_by_neighbours,_where_three_or_more_have_them": {"the 31 with In3": -0.29, "the 76 with In4": 0.12}}}, "mean_binding_energy_of_O_1s_less_a_metal_line's,_less_the_same_in_its_crystalline_oxide_eV": {"In 3d, against In₂O₃": {"r²SCAN": -0.1, "LAK": -0.11, "HSE06": -0.1}}, "mean_seconds_for_one_hole_on_16_vCPUs,_with_the_last_two_starting_from_r²SCAN's_orbitals": {"the start in PBEsol": 244, "r²SCAN": 349, "LAK": 493, "HSE06": 2327}, "run_times": ["r²SCAN ground state, with core levels and field gradients, in VASP (180 atoms): 550 s on 16 vCPUs (AMD EPYC).", "single points with a core hole in r²SCAN, then LAK, then HSE06, in VASP, 10 runs (180 atoms): 2,428 to 4,440 s each on 16 vCPUs (AMD EPYC, Intel Xeon).", "LAK ground state, with core levels and field gradients, in VASP (180 atoms): 957 s on 16 vCPUs (AMD EPYC).", "HSE06 ground state, with core levels and field gradients, in VASP (180 atoms): 2,500 s on 16 vCPUs (Intel Xeon)."]}